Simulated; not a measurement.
{"formula": "Ba2CaNi3F12", "space_group": "R-3m", "property": "Bader charges", "method": {"name": "r²SCAN+U (U = 2.4 eV on Ni), with Bader's analysis of the density", "program": "our DFT code", "known_error": "In our tests on over 100 crystals, our DFT code's and VASP's mean charges of an element differed by 0.01 e in the median, and by about 0.3 e at most, in perchlorates, where our DFT code's match a calculation with all the electrons."}, "notes": ["A Bader charge is not an oxidation state: in a salt it's usually smaller, and in an alloy it also counts how the atoms share the space.", "Our own script averages the atoms' charges, and gives any maximum of the density on a bond between two like atoms of a non-metal or metalloid to those atoms.", "The remaining notes are on the crystal's structure and ground state.", "In our tests on five chlorides and bromides, the gap in r²SCAN with a U was up to 1.5 eV too narrow. We have tested no fluoride, whose gap may be several eV too narrow.", "r²SCAN+U can choose the wrong magnetic order, or give one to a crystal that really has none."], "caution": "The crystal's structure or ground state is in some doubt; see the notes after the results.", "structure": {"cell": {"a": 7.212, "c": 16.777}, "sites": [["Ba", "6c", 0, 0, 0.3883], ["Ca", "3a", 0, 0, 0], ["Ni", "9d", 0.5, 0, 0.5], ["F", "18h", 0.1375, 0.8625, 0.1411], ["F", "18h", 0.1486, 0.8514, 0.7141]], "relaxed_in": "r²SCAN+U (U = 2.4 eV on Ni)", "starting_structure": "a calculated one from the Alexandria database"}, "values": {"mean_charges_e": {"Ba": 1.74, "Ca": 1.74, "Ni": 1.48, "F": -0.81}, "mean_basin_volumes_Å3": {"Ba": 25.2, "Ca": 12.4, "Ni": 8.8, "F": 13.6}}, "ground_state": {"method": "r²SCAN+U", "program": "our DFT code", "energy_above_hull_meV_per_atom": 92, "magnetic_order": "ferrimagnetic", "kind_of_order_is_decided_in_this_method": false}, "notes_on_the_results": {"notes": ["The remaining notes are on the crystal's structure and ground state.", "The magnetic order is undecided, since the lowest states are too close to rank with confidence."]}, "run_times": {"this_property": ["Our DFT code, r²SCAN+U single point with Bader charges (18 atoms, 196 k-points, spin-polarised): 53 s on 16 vCPUs (AMD EPYC)."]}}